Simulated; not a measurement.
{"formula": "YB6", "space_group": "Pm-3m", "property": "vacancy", "of": {"defect": "B vacancy", "charge": 0}, "method": {"name": "r²SCAN supercell, relaxed in a fixed cell", "program": "dft", "known_error": "In 25 pure metals the vacancy's energy was 0.3 eV from the measured one on average and up to 1.1 eV off; no alloy or metallic compound was checked, and of magnetic compounds only two oxides, whose O vacancies were 0.3 and 0.9 eV too high."}, "notes": ["It is in a supercell of 84 atoms that repeats every 10.0 Å.", "Its cell was run without spin, so no moment was looked for.", "In the compound the chemical potential of B is at most its element's, and wherever it is lower, the vacancy costs less by as much."], "values": {"formation_energy_with_its_atom_put_in_its_element_eV": 2.04, "the_same_with_no_atom_moved_eV": 2.97, "element_as": "α-rhombohedral B (space group R-3m)", "change_of_net_moment_muB": null}, "structure": {"cell": {"a": 4.089}, "sites": [["Y", "1a", 0, 0, 0], ["B", "6f", 0.1989, 0.5, 0.5]], "relaxed_in": "r²SCAN", "starting_structure": "a calculated one from the Materials Project"}, "ground_state": {"method": "r²SCAN", "program": "dft", "energy_above_hull_meV_per_atom": 13, "magnetic_order": "none"}, "notes_on_the_results": {"notes": ["Relaxing moves the nearest atoms: 5 B by 0.03 Å inwards on average.", "A learned potential (PET-OMat) gave DFT its first guess, and found no other low minimum by pushing the atoms around this vacancy. From the undistorted crystal, DFT reached the same energy."]}, "run_times": {"this_property": ["The learned potential PET-OMat, relaxations of a supercell with a vacancy (83 atoms, 1 defect position): 47 s on 16 vCPUs (AMD EPYC).", "r²SCAN relaxation in a fixed cell, 3 runs (3×3×3 k-mesh): from 47 s (83 atoms, 5 steps) to 57 s (83 atoms, 9 steps) on 16 vCPUs (AMD EPYC), summing to 2.6 min.", "r²SCAN single point, 2 runs (7 atoms): 4 s (324 k-points) and 11 s (2,304 k-points) on 4 vCPUs (AMD EPYC).", "r²SCAN single point, 2 runs (83 atoms): 31 s (3×3×3 k-mesh) and 3.6 min (192 k-points) on 16 vCPUs (AMD EPYC).", "Together these used 2.0 vCPU-hours.", "Its runs, timed or not, include those on the perfect crystal, but not any shared ones behind its element's energy."]}}